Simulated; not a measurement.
{"material": "amorphous Ti₄₅Ge₃₂Nb₂₃ oxide", "family": "optical oxide films and glasses", "design": {"base": "Ti", "second": "Ge", "second_percent": 32, "third": "Nb", "third_percent": 23, "fourth": null, "fourth_percent": 0}, "nominal_atomic_percent": {"Ge": 10.27, "Nb": 7.38, "O": 67.9, "Ti": 14.45}, "method": "One cell of this glass, which learned potentials quenched from the melt and DFT then relaxed. One cell's values scatter about the glass's. Springs kept the hot anions from pairing. So fast a quench leaves more disorder than a real glass has, and the composition may really crystallise or unmix. VASP then calculated the cells in r²SCAN+rVV10 at one k-point, without spin. A cell counts as relaxed if no force is over 0.15 eV/Å. A learned potential proposes how the ions follow a strain or a field, and directions in which it slides are pinned. That can leave one cell's modulus a fifth too high. The moduli are Voigt's averages, an upper bound. Neighbours are counted within 1.32 times the cation's usual distance to its three nearest anions, and their means are over the cations. The mean bond length averages each kind of bond's median. The formation energy is from the elements' crystals and molecules, whose runs had their own cutoff and k-meshes, with no correction. The electrons' responses are plain r²SCAN's. The spectrum is of independent electrons on a finer mesh, with the empty bands raised by HSE06's shift. Tauc's line is fitted where α is 30,000 to 200,000 per cm, and no gap is given where it ends well below the cells' lowest transitions. The index is at 633 nm, from ε∞ in a finite field, with that spectrum's dispersion.", "check_against_measurements": {"summary": "Against measurements on dense films and bulk glasses of oxides and oxynitrides, this method's mean error, and its root-mean-square error in a change, were: density 1% low and 5% (45 cases); Young's modulus 18% low and 21% (29 cases); index 1% high and 3% (34 cases); dielectric constant κ 3% low and 37% (76 cases); Tauc gap 13% low and 23% (31 cases, and 1 with no value). Over amorphous materials of all sorts, they were 1% high and 2% for 50 bond lengths, and 1% high and 13% for 53 coordination numbers. No formation energy or thermal conductivity was compared.", "properties": {"density": {"bar": "met", "least_change_taken_as_resolved": "12%"}, "Young's modulus": {"bar": "missed, with an error in a change of 21% (23% among films), against a bar of 11% and 64% for predicting no change", "least_change_taken_as_resolved": "26%"}, "refractive index": {"bar": "missed, with an error in a change of 4.1% among films, against a bar of 3.5% and 19% for predicting no change", "least_change_taken_as_resolved": "7%"}, "dielectric constant κ": {"bar": "missed, with an error in a change of 37% (45% among films), against a bar of 15% and 90% for predicting no change", "least_change_taken_as_resolved": "57%"}, "Tauc gap": {"bar": "missed, with an error in a change of 23%, against a bar of 9% and 39% for predicting no change", "least_change_taken_as_resolved": "26%"}, "mean bond length": {"bar": "missed, with an error in a change of 2.7% among films, against a bar of 2% and 22% for predicting no change", "least_change_taken_as_resolved": "4%"}, "mean coordination number": {"bar": "missed, with an error in a change of 13% (15% among films), against a bar of 10% and 69% for predicting no change", "least_change_taken_as_resolved": "17%"}}}, "atoms_in_the_cell": {"Ge": 11, "Nb": 6, "O": 67, "Ti": 15}, "density_g_per_cm3": 4.082, "youngs_modulus_gpa": 81.015, "mean_coordination": 4.844, "mean_bond_length_angstrom": 1.855, "formation_energy_ev_per_atom": -2.658, "static_dielectric_constant": 18.484, "refractive_index": 2.107, "tauc_gap_ev": 4.153, "bulk_modulus_gpa": 55.046, "shear_modulus_gpa": 32.284, "electronic_dielectric_constant": 4.231, "hse06_gap_between_levels_at_gamma_ev": 3.943, "failures": [], "structure_from_the_learned_potential": {"cubic_cell_side_angstrom": 10.895, "positions_angstrom": {"Ge": [[8.758, 9.132, 4.87], [6.228, 10.007, 6.987], [9.09, 2.791, 7.945], [3.269, 8.676, 2.363], [7.567, 5.077, 6.937], [10.352, 10.854, 7.173], [1.793, 6.231, 1.466], [3.155, 9.935, 10.001], [5.96, 0.247, 10.195], [0.414, 5.406, 8.269], [7.131, 7.434, 9.035]], "Nb": [[2.56, 2.724, 1.654], [5.679, 4.227, 2.692], [8.558, 5.013, 1.571], [10.142, 1.121, 4.007], [8.969, 10.197, 10.29], [10.317, 4.698, 4.688]], "O": [[2.925, 6.676, 0.27], [3.293, 8.396, 9.282], [4.967, 8.343, 2.131], [9.312, 10.888, 8.65], [6.19, 0.744, 6.207], [7.593, 3.351, 7.199], [9.974, 3.019, 3.742], [0.997, 5.58, 4.159], [7.192, 3.718, 1.536], [4.194, 6.216, 7.997], [9.339, 5.472, 3.155], [2.446, 7.156, 2.868], [0.873, 1.348, 4.829], [9.993, 7.897, 4.948], [0.529, 3.627, 5.819], [9.867, 3.99, 0.72], [8.52, 8.348, 9.628], [9.704, 1.635, 6.777], [3.452, 0.126, 8.504], [0.151, 6.692, 1.263], [10.379, 9.153, 0.258], [8.915, 5.304, 5.816], [6.185, 3.259, 4.179], [0.612, 6.305, 6.786], [5.256, 0.717, 3.514], [4.244, 5.254, 3.332], [2.445, 2.616, 7.401], [4.541, 10.467, 0.056], [3.099, 4.323, 5.692], [8.163, 0.966, 4.033], [2.656, 0.703, 1.958], [1.936, 4.499, 1.701], [2.798, 2.581, 3.6], [5.995, 1.965, 10.24], [5.86, 7.7, 4.756], [3.135, 9.733, 3.737], [8.464, 6.485, 0.44], [8.737, 2.39, 9.606], [6.053, 5.575, 6.235], [4.536, 3.167, 1.511], [7.743, 9.506, 6.211], [1.667, 0.038, 10.225], [4.875, 5.04, 10.47], [7.348, 10.575, 0.255], [10.779, 10.888, 2.672], [6.716, 5.951, 2.593], [3.226, 0.862, 5.576], [3.43, 6.967, 5.538], [9.973, 10.468, 5.331], [3.019, 2.465, 10.453], [10.855, 6.62, 9.428], [4.612, 3.488, 8.377], [10.005, 0.633, 0.358], [6.481, 10.403, 8.687], [0.862, 2.036, 1.122], [5.85, 7.495, 10.199], [7.77, 5.899, 8.484], [4.602, 9.41, 6.534], [7.899, 8.848, 3.372], [10.455, 9.044, 7.445], [1.994, 4.837, 8.717], [1.165, 0.338, 7.512], [9.997, 4.295, 8.156], [2.234, 9.27, 1.058], [6.324, 8.035, 7.581], [1.887, 9.07, 6.109], [0.483, 2.348, 9.367]], "Ti": [[3.408, 4.491, 7.584], [10.024, 7.355, 10.794], [10.193, 2.416, 10.727], [6.53, 1.437, 4.607], [2.96, 10.347, 6.752], [2.045, 2.629, 5.581], [0.994, 10.864, 1.148], [2.86, 5.763, 4.422], [2.012, 1.564, 8.875], [4.213, 6.728, 9.853], [3.477, 0.616, 3.701], [6.396, 7.747, 3.112], [4.723, 3.274, 10.221], [0.384, 8.04, 6.265], [5.102, 7.145, 6.39]]}}, "structure_relaxed_by_dft": {"cubic_cell_side_angstrom": 10.857, "positions_angstrom": {"Ge": [[8.756, 9.08, 4.829], [6.253, 9.924, 7.014], [9.02, 2.719, 7.83], [3.292, 8.632, 2.294], [7.458, 5.041, 6.923], [10.352, 10.749, 7.114], [1.746, 6.194, 1.462], [3.064, 9.858, 10.111], [5.927, 0.23, 10.198], [0.37, 5.329, 8.186], [7.084, 7.362, 9.043]], "Nb": [[2.588, 2.716, 1.65], [5.7, 4.199, 2.708], [8.588, 5.037, 1.607], [10.056, 1.203, 4.101], [8.901, 10.16, 10.216], [10.324, 4.81, 4.817]], "O": [[2.847, 6.647, 0.238], [3.249, 8.393, 9.215], [4.985, 8.279, 2.075], [9.307, 10.816, 8.562], [6.12, 0.709, 6.256], [7.53, 3.29, 7.068], [9.892, 3.071, 3.913], [1.056, 5.573, 4.137], [7.244, 3.701, 1.613], [4.182, 6.221, 7.983], [9.416, 5.428, 3.186], [2.425, 7.154, 2.823], [0.91, 1.344, 4.823], [9.974, 7.813, 4.875], [0.569, 3.634, 5.839], [9.832, 4.028, 0.645], [8.491, 8.302, 9.556], [9.678, 1.574, 6.656], [3.444, 0.128, 8.545], [0.099, 6.647, 1.246], [10.301, 9.138, 0.235], [8.795, 5.363, 5.821], [6.108, 3.245, 4.224], [0.474, 6.171, 6.64], [5.235, 0.695, 3.525], [4.293, 5.311, 3.285], [2.51, 2.578, 7.367], [4.515, 10.425, 0.108], [3.136, 4.311, 5.662], [8.098, 0.935, 4.122], [2.585, 0.742, 1.972], [1.927, 4.475, 1.742], [2.851, 2.575, 3.616], [5.977, 1.954, 10.235], [5.85, 7.712, 4.729], [3.12, 9.672, 3.675], [8.408, 6.508, 0.459], [8.673, 2.314, 9.495], [5.954, 5.565, 6.214], [4.536, 3.18, 1.509], [7.778, 9.506, 6.191], [1.603, 0.081, 10.201], [4.862, 5.058, 10.441], [7.325, 10.532, 0.303], [10.662, 0.137, 2.675], [6.776, 5.923, 2.632], [3.242, 0.808, 5.583], [3.393, 6.956, 5.53], [10.022, 10.367, 5.283], [3.024, 2.489, 10.405], [10.803, 6.573, 9.336], [4.672, 3.503, 8.33], [9.946, 0.674, 0.304], [6.548, 10.359, 8.711], [0.84, 2.095, 1.071], [5.785, 7.531, 10.179], [7.637, 5.779, 8.527], [4.607, 9.322, 6.56], [7.897, 8.82, 3.324], [10.455, 8.924, 7.396], [1.982, 4.827, 8.61], [1.19, 0.302, 7.481], [9.893, 4.239, 8.113], [2.276, 9.271, 0.983], [6.369, 7.994, 7.546], [1.906, 9.02, 6.082], [0.49, 2.366, 9.271]], "Ti": [[3.443, 4.491, 7.532], [9.976, 7.328, 10.713], [10.141, 2.448, 10.602], [6.466, 1.425, 4.667], [2.953, 10.282, 6.8], [2.074, 2.605, 5.553], [0.878, 0.114, 1.151], [2.892, 5.738, 4.386], [2.053, 1.559, 8.859], [4.152, 6.746, 9.804], [3.459, 0.589, 3.725], [6.406, 7.714, 3.082], [4.737, 3.295, 10.168], [0.413, 7.97, 6.181], [5.059, 7.185, 6.348]]}}, "run_times": ["melt and quench on the learned potential PET-MAD-S 1.6 (with VASP's single points, to correct its pressure), 6 runs (99 to 103 atoms): 8,235 to 9,207 s each on 4 vCPUs (AMD EPYC).", "r²SCAN+rVV10 relaxation in VASP, 6 runs (99 to 103 atoms): 920 to 2,580 s each on 16 vCPUs (AMD EPYC).", "r²SCAN response to a field in VASP, 4 runs (99 to 103 atoms): 2,507 to 3,338 s each on 16 vCPUs (AMD EPYC).", "r²SCAN+rVV10 force constants in VASP, 4 runs (99 to 103 atoms): 1,144 to 1,951 s each on 16 vCPUs (AMD EPYC, Intel Xeon).", "r²SCAN+rVV10 elastic constants in VASP, 6 runs (99 to 103 atoms): 2,133 to 2,699 s each on 16 vCPUs (AMD EPYC, Intel Xeon).", "HSE06 levels in VASP, 4 runs (99 to 103 atoms): 260 to 762 s each on 16 vCPUs (AMD EPYC, Intel Xeon).", "r²SCAN optical spectrum in VASP, 4 runs (99 to 103 atoms): 501 to 1,717 s each on 16 vCPUs (AMD EPYC)."]}